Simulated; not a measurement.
{"formula": "YIrF6", "space_group": "R-3", "property": "electric field gradients and quadrupole couplings", "method": {"name": "r²SCAN", "program": "dft", "known_error": "These runs use's own PAW data, which differ from the ground state's."}, "notes": ["The gradients are for atoms at rest. Vzz is the tensor's principal value of largest size. A coupling is the size of eQVzz/h, for the isotope's tabulated quadrupole moment Q (Stone, IAEA, INDC(NDS)-0833, 2021).", "Spin–orbit coupling is left out, which can move the gradients at and beside Ir. In our tests it moved some heavy elements' by next to nothing, and Bi's in Bi₂Se₃ by over half.", "The remaining notes are on the crystal's structure and ground state.", "In our tests on compounds of Rh, Ir, Pd, Pt or Au with oxygen or a halogen, the gap in r²SCAN was typically 30 to 50% narrower than HSE06's, which may itself be too wide.", "With spin–orbit coupling a gap in r²SCAN is usually too narrow, so it needn't be nearer the real one than the gap without."], "structure": {"cell": {"a": 5.279, "c": 14.838}, "sites": [["Y", "3a", 0, 0, 0], ["Ir", "3b", 0, 0, 0.5], ["F", "18f", 0.0193, 0.3719, 0.2474]], "relaxed_in": "r²SCAN", "starting_structure": "a calculated one from the Alexandria database"}, "values": {"sites": {"Y": {"Vzz_1e21_V_per_m2": -1.98, "asymmetry": 0.0}, "Ir": {"Vzz_1e21_V_per_m2": 1.42, "asymmetry": 0.0, "Vzz_axis": "along c", "isotope": "191Ir", "quadrupole_coupling_size_MHz": 28.1, "highest_NQR_line_MHz": 14.0}, "F": {"Vzz_1e21_V_per_m2": 14.9, "asymmetry": 0.09}}}, "ground_state": {"method": "r²SCAN", "program": "dft", "energy_above_hull_meV_per_atom": 73, "magnetic_order": "none"}, "notes_on_the_results": {"notes": ["By Löwdin's projections in the DFT code, Ir's d orbitals hold 7.11 electrons, and dxy + dx²−y² − (dxz + dyz)/2 − dz² is +0.08, with z along the axis of Vzz. These counts move charge from anions to cations, so they compare only between sites with like neighbours, and to about 0.03 electron. A positive imbalance makes Vzz more positive, but uneven p orbitals, which aren't counted, often outweigh it.", "The gradient at Ir is less sure than the known error says."]}, "run_times": {"this_property": ["r²SCAN single point with electric field gradients (8 atoms, 7×7×7 k-mesh): 21 s on 4 vCPUs (Intel Xeon).", "r²SCAN single point (8 atoms, 7×7×7 k-mesh): 8 s on 4 vCPUs (AMD EPYC).", "Together these used 1.9 vCPU-minutes."]}}